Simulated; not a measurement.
{"property": "core-level binding energies and their shifts (XPS)", "surface": "bare NiSi(010), in the setting Pnma, whose b is the shortest axis", "species": "Si(OEt)4 (tetraethoxysilane), adsorbed whole. 1 of its O is bonded to 1 Si of the surface; 1 of its O is bonded to 1 Ni of the surface.", "structure_from": "r²SCAN+rVV10 in our DFT code relaxed it, after a search with a learned potential. It's the lowest structure found in which the adsorbate stays whole, and its reactions, which may lead lower, weren't searched for. In that functional it lies at -1.59 eV from the clean slab and the free adsorbate.", "series": ["Core levels after adsorption of the compounds SiX4 on bare NiSi(010), in the setting Pnma, whose b is the shortest axis, changing the ligands", "Core levels after adsorption of Si(OEt)4 on bare silicides and aluminides, changing the compound"], "slab": "The slab was cut from the bulk crystal, with 5 atomic layers. The lowest 2 are held at the bulk's places. Its pattern was then repeated in a wider cell. Here its cell has 80 Ni, 81 Si, 8 C, 4 O and 20 H in all, on 2.26 nm², which makes 0.44 of the added species per nm². This five-layer slab takes a (1×2) distortion of up to 0.5 Å, which is calculated and not a measured one, and an adsorbate can change it. The clean face is metastable, as a rearranged form of a slab of 80 atoms lies about 0.1 eV lower in r²SCAN+rVV10.", "definition": "A binding energy is the energy that takes one electron out of that atom's core shell, with the other electrons relaxed and the nuclei held, as in the main line of an X-ray photoelectron spectrum (XPS). It counts from the Fermi level. For a shift from a gas, the clean face's work function is added. A shift is this line less the other, so that a positive one is a higher binding energy. Its initial-state part is the change in the depth of the shell's Kohn–Sham level without a hole, and its final-state part is the rest, which is negative where the hole is better screened. Satellites, multiplets and vibrations are left out.", "method": "Plane-wave PAW DFT in VASP 6.6.1, in r²SCAN, RPBE and PBEsol, all on that one structure, with a cutoff of 450 eV, real-space projectors, Gaussian smearing of 0.15 eV, a shifted 2×2 mesh, and the Coulomb kernel cut off across the vacuum. The PAW files are Ni, Si_GW, C, O and H. Each energy is the difference of two self-consistent total energies, with and without the hole (ΔSCF). The hole is spherical and has no spin, and the rest of the core is frozen. The runs have no spin. The electron goes to the Fermi level. Our own classical correction, for a charge and its mirror image with the calculated dipole, takes out the repulsion of the hole's periodic images. Charges are Bader's, from critic2, and count the hole's own. They're only a rough guide to a shift, since a hole makes its atom's basin swell, and the border between two atoms of one element moves easily. So a species' gain of Bader electrons overstates what the hole draws from the slab, most of all where its atom is bonded to the surface. A bond here is a distance within about 0.4 Å of the sum of two covalent radii.", "scale": "The calculation gives only differences, so each functional is made to match one measured line of each element, which no shift depends on: Si 2p3/2 at 107.1 eV in SiH4 gas (our estimate from the 107.3 eV that Ozaki et al., 2016 give for Si 2p, which we take for the doublet's centre); O 1s at 539.9 eV in H2O gas (as given by Ozaki et al., 2016); C 1s at 290.84 eV in CH4 gas (as given by Wang and Chong, 2025); Ni 2p3/2 at 852.8 eV from the Fermi level in NiAl (as given by Hsu et al., 1988).", "known_errors": "Our lab check was on faces of metals, clean and with atoms or small molecules. r²SCAN missed 19 measured shifts of the substrate's own top atoms by 0.07 eV on average, or 20% of their mean size (RPBE by 0.06 eV and PBEsol by 0.06 eV), and by 0.1 at most, and had the right sign in 15 of the 15 of 0.2 eV or more. It missed 34 binding energies by 0.20 eV on average, or 0.05% (RPBE by 0.26 eV and PBEsol by 0.27 eV), and by 0.7 at most. In a change of those from one species or surface to another it missed by 0.29 eV, or 23% of the changes' mean size. That met our own marks. It had no case like this one, with such a species on this sort of substrate, so these values' errors may be larger. The scale of Ni is set in a metallic crystal, and carries over to other materials less well. On such scales r²SCAN's binding energies of gases were off from measurements by -0.1 to +0.1 eV for Sn, -1.2 to -0.3 eV for Ti, -1.1 to -0.3 eV for Cr, +0.3 to +0.4 eV for Fe and +0.2 to +0.9 eV for Co (at most 0.3%), and no other element was tested. A distance between such a line and another element's has that error too, and shifts between like compounds should be surer. On the molecules by which we chose the PAW files, r²SCAN's shifts differed on average from those of all-electron PySCF, whose whole core relaxes, by 0.18 eV for Si (7%; 6 molecules; 0.11 eV in the final-state part alone), 0.03 eV for O (2%; 8 molecules; 0.05 eV in the final-state part alone), 0.05 eV for C (1%; 10 molecules; 0.03 eV in the final-state part alone) and 0.08 eV for Ni (8%; 3 molecules; 0.23 eV in the final-state part alone). In tests on Al, Cu or Ru, a line moved by 0.02 eV on average and 0.07 at most with the holes twice as far apart, at the same coverage (6 holes, in PBEsol); by 0.01 eV on average and 0.02 at most with a finer k-mesh (6 holes, in PBEsol); by 0.04 eV on average and 0.14 at most with a cutoff of 600 eV and exact projectors (6 holes, in r²SCAN). At the top of a tall species the holes' distance moved one by 0.11 eV. No thicker slab of a metal was tested. No shift of a surface species from a free molecule was checked against measurements, and such a one also has the error of the face's vacuum level. The lines are for this coverage, and include the field of the species in the other cells. In three PBEsol tests outside metals, a quarter of the coverage moved a line by 0.14 to 0.37 eV, or 14 to 27% of the species' change to the vacuum level. A line also depends on its structure: bonds 0.02 Å shorter moved one molecule's Hf 4f by 0.22 eV.", "substrate": {"about": "Its own lines are of a hole in a supercell of 96 atoms of the bulk crystal, at the slab's calculated lattice. The scales' crystals have lattices of their own, so even a pure metal's line can differ a little from the one that sets its scale.", "binding_energy_eV": {"Ni 2p3/2": {"r²SCAN": 853.74, "RPBE": 853.68, "PBEsol": 853.66}, "Si 2p3/2": {"r²SCAN": 99.57, "RPBE": 99.68, "PBEsol": 99.77}}, "clean_face's_work_function_eV": {"r²SCAN": 4.72, "RPBE": 4.54, "PBEsol": 4.73}, "work_function_with_the_species_in_r²SCAN_eV": 3.43}, "lines": [{"line": "Si 2p3/2", "atom": "Si1", "which_is": "Si in Si(OEt)4, bonded to 4 O", "atoms_like_it_with_itself": 1, "bond_lengths_ang": {"O": [1.61, 1.62, 1.63, 1.68]}, "height_over_the_clean_face's_outermost_heavy_atom_ang": 2.7, "binding_energy_eV": {"r²SCAN": 103.9, "RPBE": 103.71, "PBEsol": 103.61}, "shifts": [{"from": "the substrate's own line", "eV": {"r²SCAN": 4.34, "RPBE": 4.04, "PBEsol": 3.85}, "initial-state_part_in_r²SCAN_eV": 2.3, "final-state_part_in_r²SCAN_eV": 2.04}, {"from": "free Si(OEt)4's Si bonded to 4 O", "eV": {"r²SCAN": 1.12, "RPBE": 0.94, "PBEsol": 0.99}, "initial-state_part_in_r²SCAN_eV": 2.92, "final-state_part_in_r²SCAN_eV": -1.8}], "in_r²SCAN": {"bader_charge_without_and_with_the_hole_e": [3.19, 3.34], "species'_gain_of_bader_electrons_with_the_hole": 0.38, "correction_for_the_hole's_images_already_included_eV": -0.04}}, {"line": "O 1s", "atom": "O2", "which_is": "O in Si(OEt)4, bonded to C and Si, and to Si of the surface", "atoms_like_it_with_itself": 1, "bond_lengths_ang": {"C": [1.5], "Si": [1.68], "surface Si": [1.95]}, "height_over_the_clean_face's_outermost_heavy_atom_ang": 1.8, "binding_energy_eV": {"r²SCAN": 534.02, "RPBE": 533.89, "PBEsol": 534.0}, "shifts": [{"from": "free Si(OEt)4's O bonded to C and Si", "eV": {"r²SCAN": 1.18, "RPBE": 1.0, "PBEsol": 1.07}, "initial-state_part_in_r²SCAN_eV": 3.65, "final-state_part_in_r²SCAN_eV": -2.47}], "in_r²SCAN": {"bader_charge_without_and_with_the_hole_e": [-1.45, -0.88], "species'_gain_of_bader_electrons_with_the_hole": 0.34, "correction_for_the_hole's_images_already_included_eV": -0.02}}, {"line": "C 1s", "atom": "C3", "which_is": "C in Si(OEt)4, bonded to 2 H, O and C", "atoms_like_it_with_itself": 4, "bond_lengths_ang": {"H": [1.09, 1.1], "O": [1.46], "C": [1.51]}, "height_over_the_clean_face's_outermost_heavy_atom_ang": 2.9, "binding_energy_eV": {"r²SCAN": 287.35, "RPBE": 287.26, "PBEsol": 287.22}, "shifts": [{"from": "free Si(OEt)4's C bonded to 2 H, O and C", "eV": {"r²SCAN": 0.08, "RPBE": -0.08, "PBEsol": -0.04}, "initial-state_part_in_r²SCAN_eV": 2.01, "final-state_part_in_r²SCAN_eV": -1.93}], "in_r²SCAN": {"bader_charge_without_and_with_the_hole_e": [0.46, -0.63], "species'_gain_of_bader_electrons_with_the_hole": 0.37, "range_of_the_like_atoms'_initial-state_shifts_from_this_one_eV": [-0.21, 0.25], "correction_for_the_hole's_images_already_included_eV": -0.03}}, {"line": "O 1s", "atom": "O4", "which_is": "O in Si(OEt)4, bonded to C and Si, and to Ni of the surface", "atoms_like_it_with_itself": 1, "bond_lengths_ang": {"C": [1.46], "Si": [1.62], "surface Ni": [2.21]}, "height_over_the_clean_face's_outermost_heavy_atom_ang": 2.2, "binding_energy_eV": {"r²SCAN": 533.4, "RPBE": 533.31, "PBEsol": 533.4}, "shifts": [{"from": "free Si(OEt)4's O bonded to C and Si", "eV": {"r²SCAN": 0.56, "RPBE": 0.41, "PBEsol": 0.47}, "initial-state_part_in_r²SCAN_eV": 2.66, "final-state_part_in_r²SCAN_eV": -2.1}], "in_r²SCAN": {"bader_charge_without_and_with_the_hole_e": [-1.39, -0.82], "species'_gain_of_bader_electrons_with_the_hole": 0.32, "correction_for_the_hole's_images_already_included_eV": -0.03}}, {"line": "O 1s", "atom": "O5", "which_is": "O in Si(OEt)4, bonded to C and Si", "atoms_like_it_with_itself": 2, "bond_lengths_ang": {"C": [1.44], "Si": [1.61]}, "height_over_the_clean_face's_outermost_heavy_atom_ang": 4.2, "binding_energy_eV": {"r²SCAN": 533.85, "RPBE": 533.72, "PBEsol": 533.8}, "shifts": [{"from": "free Si(OEt)4's O bonded to C and Si", "eV": {"r²SCAN": 1.01, "RPBE": 0.83, "PBEsol": 0.87}, "initial-state_part_in_r²SCAN_eV": 2.43, "final-state_part_in_r²SCAN_eV": -1.42}], "in_r²SCAN": {"bader_charge_without_and_with_the_hole_e": [-1.4, -0.81], "species'_gain_of_bader_electrons_with_the_hole": 0.39, "range_of_the_like_atoms'_initial-state_shifts_from_this_one_eV": [0.0, 0.25], "correction_for_the_hole's_images_already_included_eV": -0.09}}, {"line": "C 1s", "atom": "C6", "which_is": "C in Si(OEt)4, bonded to 3 H and C", "atoms_like_it_with_itself": 4, "bond_lengths_ang": {"H": [1.09, 1.09, 1.09], "C": [1.51]}, "height_over_the_clean_face's_outermost_heavy_atom_ang": 3.4, "binding_energy_eV": {"r²SCAN": 285.55, "RPBE": 285.56, "PBEsol": 285.47}, "shifts": [{"from": "free Si(OEt)4's C bonded to 3 H and C", "eV": {"r²SCAN": -0.16, "RPBE": -0.28, "PBEsol": -0.24}, "initial-state_part_in_r²SCAN_eV": 1.56, "final-state_part_in_r²SCAN_eV": -1.72}], "in_r²SCAN": {"bader_charge_without_and_with_the_hole_e": [0.05, -1.12], "species'_gain_of_bader_electrons_with_the_hole": 0.27, "range_of_the_like_atoms'_initial-state_shifts_from_this_one_eV": [-0.13, 0.38], "correction_for_the_hole's_images_already_included_eV": -0.06}}, {"line": "Ni 2p3/2", "atom": "Ni7", "which_is": "surface Ni bonded to 4 Si, and to O of the species", "atoms_like_it_with_itself": 1, "bond_lengths_ang": {"Si": [2.23, 2.26, 2.3, 2.35], "species O": [2.21]}, "height_over_the_clean_face's_outermost_heavy_atom_ang": 0.1, "binding_energy_eV": {"r²SCAN": 852.9, "RPBE": 852.84, "PBEsol": 852.85}, "shifts": [{"from": "the substrate's own line", "eV": {"r²SCAN": -0.84, "RPBE": -0.83, "PBEsol": -0.82}, "initial-state_part_in_r²SCAN_eV": -0.85, "final-state_part_in_r²SCAN_eV": 0.01}], "in_r²SCAN": {"bader_charge_without_and_with_the_hole_e": [-0.34, 0.03], "correction_for_the_hole's_images_already_included_eV": 0.0}}, {"line": "Si 2p3/2", "atom": "Si8", "which_is": "surface Si bonded to 4 Ni and Si, and to O of the species", "atoms_like_it_with_itself": 1, "bond_lengths_ang": {"Ni": [2.26, 2.32, 2.34, 2.37], "Si": [2.46], "species O": [1.95]}, "height_over_the_clean_face's_outermost_heavy_atom_ang": 0.0, "binding_energy_eV": {"r²SCAN": 100.1, "RPBE": 100.15, "PBEsol": 100.25}, "shifts": [{"from": "the substrate's own line", "eV": {"r²SCAN": 0.53, "RPBE": 0.47, "PBEsol": 0.48}, "initial-state_part_in_r²SCAN_eV": 0.47, "final-state_part_in_r²SCAN_eV": 0.06}], "in_r²SCAN": {"bader_charge_without_and_with_the_hole_e": [0.67, -0.03], "correction_for_the_hole's_images_already_included_eV": 0.0}}], "agreement_of_the_functionals": {"shifts_whose_sign_they_agree_on": 8, "shifts_whose_sign_they_disagree_on": 0, "other_shifts_within_0.1_eV_of_zero_in_one_or_more": 1, "their_mean_span": "0.17 eV, or 16% of the shifts' mean size"}, "clean_face's_top_atoms'_binding_energies_in_r²SCAN_eV": ["Si bonded to 4 Ni and Si, 0.0 Å deep: 98.99", "Ni bonded to 4 Si, 0.0 Å deep: 852.90", "Si bonded to 5 Ni, 0.0 Å deep: 99.49", "Ni bonded to 5 Si, 0.1 Å deep: 852.82", "Ni bonded to 6 Si, 1.4 Å deep: 853.49", "Si bonded to 6 Ni and Si, 1.7 Å deep: 99.35", "Ni bonded to 6 Si, 2.0 Å deep: 853.55"], "structure": {"about": "In Å, with z along the outward normal. The atoms with lines are numbered, and the rest of the species and the slab's nearest atoms follow.", "cell_ang": [[15.057, 0.0, 0.0], [-1.294, 15.001, 0.0], [0.0, 0.0, 24.0]], "atoms": ["Si1 0.00 0.00 0.00", "O2 -0.92 -1.13 -0.84", "C3 2.62 0.45 0.27", "O4 -0.60 1.45 -0.42", "O5 -0.19 -0.19 1.59", "C6 3.67 -0.53 0.74", "Ni7 -1.29 1.60 -2.51", "Si8 -1.32 -0.66 -2.69", "C -2.05 2.78 1.00", "C -0.66 2.62 0.45", "H -2.31 1.95 1.66", "H -2.78 2.84 0.19", "H -2.11 3.71 1.57", "H 0.08 2.50 1.24", "H -0.37 3.46 -0.18", "O 1.55 -0.26 -0.44", "H 4.48 0.02 1.22", "H 3.25 -1.25 1.45", "H 4.09 -1.08 -0.11", "H 2.18 1.01 1.10", "H 3.04 1.17 -0.44", "C -0.54 -1.66 3.46", "C 0.44 -1.18 2.42", "H -0.90 -0.83 4.05", "H -1.40 -2.15 2.99", "H -0.06 -2.38 4.12", "H 1.31 -0.72 2.89", "H 0.80 -2.01 1.80", "C -3.01 -1.20 0.52", "C -1.91 -1.99 -0.13", "H -3.50 -0.56 -0.22", "H -3.76 -1.90 0.89", "H -2.65 -0.59 1.35", "H -1.33 -2.59 0.57", "H -2.29 -2.65 -0.91", "Si -2.59 1.50 -4.32", "Si 0.34 2.03 -4.07", "Ni 0.53 -0.26 -4.02", "Ni -3.53 0.13 -2.81", "Si -2.43 3.65 -2.73", "Ni -0.77 -2.52 -4.05", "Si -3.04 -1.75 -4.08", "Si 2.42 -0.68 -2.74", "Ni -0.11 3.91 -2.78", "Ni 4.62 -0.38 -2.70", "Si -1.01 -4.45 -2.64", "Ni -4.70 -2.22 -2.65", "Si 2.09 3.09 -2.67", "Si -0.95 -1.09 -5.86", "Ni 3.41 -2.79 -2.79", "Ni -0.93 1.18 -5.90", "Si -5.84 -0.19 -2.70", "Ni -2.90 -4.02 -4.02", "Si -4.78 -4.44 -2.61", "Ni 2.66 1.25 -4.01"]}, "run_times": ["the ground state of a slab in VASP, in PBEsol and then RPBE and then r²SCAN (193 atoms): 3,531 s on 32 vCPUs (AMD EPYC).", "a core hole of a slab in VASP, in PBEsol and then RPBE and then r²SCAN, 8 runs (193 atoms): 1,920 to 3,268 s each on 32 vCPUs (AMD EPYC, Intel Xeon)."]}